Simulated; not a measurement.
{"formula": "Mg7Bi", "space_group": "P-6m2", "property": "orbital make-up of the electronic states", "method": {"name": "r²SCAN, with Löwdin's projections of the states", "program": "our DFT code", "known_error": "In our tests on 61 crystals, our DFT code and VASP agreed within 0.05 eV on a centre and 1 point on a share nine times in ten, but another choice of orbitals often changes a share by 10 to 60% of itself, and typically moves a centre by 0.1 eV, or by 0.3 for an early metal's d and 0.7 for a metal's p."}, "notes": ["Our DFT code projects the states on free atoms' orbitals, made orthogonal by Löwdin's method, and our own script averages over energy, so counts and shares are approximate.", "A shell's centre is the mean energy of the middle 80% of its filled states, over all its element's atoms, and its marks are the means around their 10% and 90% points. Its count includes its share of the bonds, so a formally empty shell has one too.", "Energies are from the Fermi level, and states are counted down to −17 eV. A shell may have gaps between its marks, so its centre is a mean and needn't be a level. Weight in a distant band can pull a mark far out, and the centre too.", "Densities of states are of both spins, and are converged to about 5%, except beside narrow peaks and in dips. Those at the Fermi level are averaged over about 0.1 eV, so beside a steep edge they take in its tail.", "These states are calculated without spin–orbit coupling, which would split Bi 6p."], "caution": "Some of these results are doubtful; see the notes after them.", "values": {"filled_shells": {"Bi 6s": {"electrons_per_atom": 1.9, "centre_eV": -11.48, "lower_mark_eV": -11.8, "upper_mark_eV": -6.8}, "Bi 6p": {"electrons_per_atom": 4.6, "centre_eV": -3.37, "lower_mark_eV": -5.5, "upper_mark_eV": -0.9}}, "states_at_the_fermi_level_per_eV_per_atom": 0.38, "mean_states_per_eV_per_atom_in_ranges_from_the_fermi_level": {"−1.5 to 0 eV": 0.37, "−0.3 to 0 eV": 0.36, "0 to 0.3 eV": 0.35, "0 to 1.5 eV": 0.43}, "shares_at_the_fermi_level_percent": {"Bi 6p": 10, "the rest": 90}, "states_at_the_fermi_level_per_eV_per_atom_of_its_element": {"Bi 6s": 0.013, "Bi 6p": 0.3}}, "structure": {"cell": {"a": 6.429, "c": 5.224}, "sites": [["Mg", "1a", 0, 0, 0], ["Mg", "3j", 0.5053, 0.4947, 0], ["Mg", "3k", 0.8342, 0.1658, 0.5], ["Bi", "1d", "1/3", "2/3", 0.5]], "relaxed_in": "r²SCAN", "starting_structure": "a calculated one from the Materials Project"}, "ground_state": {"method": "r²SCAN", "program": "our DFT code", "energy_above_hull_meV_per_atom": 67, "magnetic_order": "none"}, "notes_on_the_results": {"notes": ["Within 1.5 eV of the Fermi level the density of states, per eV and atom and averaged over about 0.1 eV, is highest (0.52) at +1.00 eV. Within 1.5 eV of the Fermi level it is lowest (0.29) at −0.30 eV.", "The rest of the states lies in shells that aren't named, such as most elements' outer s, or in no orbital, as between the atoms. At the Fermi level it is so large that the named shells are a poor description. Most metals' empty p shells aren't projected on, so their neighbours' counts and shares take in part of that weight."]}, "run_times": {"this_property": ["Our DFT code, r²SCAN single point with density of states (8 atoms, 7×7×7 k-mesh, 1,872-point k-mesh for the density of states): 88 s on 4 vCPUs (Intel Xeon)."]}}